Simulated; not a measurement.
{"formula": "InF2", "space_group": "C2/c", "property": "Seebeck coefficient against doping and temperature", "of": {"carriers": "electrons"}, "method": {"name": "Boltzmann equation at a constant relaxation time, on HSE06's bands with spin–orbit coupling, as our own script fitted them to its levels and r²SCAN's", "program": "The DFT code and BoltzTraP2 26.3.1", "known_error": "In our only tests with gaps over 1 eV in r²SCAN, on three oxides and TiCoSb, whose gaps reach 2.2 eV, it fell short of all 14 measured coefficients, typically by a third."}, "notes": ["BoltzTraP2 interpolated the bands from 231 k-points that symmetry leaves distinct, and misses further points near the edges by about 1 meV.", "Each mass is that of one parabolic band with as many electrons and the same conductivity or Seebeck coefficient.", "The values without an axis are for grains of all orientations side by side. In so low a symmetry the axes are the conductivity's principal ones, which are found anew at each doping and temperature.", "While one sign of carrier conducts, the coefficient depends on how the relaxation time changes with energy, and not on its length. The second set of values has scattering in proportion to the density of states, which in doped crystals missed measurements by more, nearly always falling short, and sometimes had the wrong sign.", "The highest power factor is sought among the dopings of 10¹⁷ to 10²¹ per cm³ that give the coefficient the carriers' own sign, and leave the Fermi level within 0.5 eV of the gap.", "Doping only moves the Fermi level in the static crystal's bands, which is crude at 10²¹ per cm³. Phonon drag and polarons are left out, and whether the crystal can be so doped or so heated isn't calculated.", "The remaining notes are on the crystal's structure and ground state.", "The gap of a halide in r²SCAN is typically 25 to 35% too narrow, by our tests."], "caution": "Some of these results are doubtful; see the notes after them.", "values": {"net_doping_per_cm3": [1e+18, 1e+19, 1e+20, 1e+21], "seebeck_coefficient_microvolt_per_K": {"300 K": [-410, -219, -72, null], "600 K": [-500, -304, -128, null], "900 K": [-553, -356, -171, null]}, "seebeck_coefficient_with_scattering_by_density_of_states_microvolt_per_K": {"300 K": [-361, -176, -47, null], "600 K": [-452, -258, -92, null], "900 K": [-504, -308, -128, null]}, "seebeck_coefficient_by_axis_microvolt_per_K": {"best conducting": {"300 K": [-409, -218, -70, null], "600 K": [-498, -302, -126, null], "900 K": [-550, -353, -168, null]}, "second": {"300 K": [-411, -220, -72, null], "600 K": [-502, -306, -130, null], "900 K": [-555, -358, -173, null]}, "third": {"300 K": [-411, -220, -72, null], "600 K": [-501, -306, -130, null], "900 K": [-555, -358, -173, null]}}, "conductivity_over_relaxation_time_1e18_per_ohm_m_s": {"300 K": [0.054, 0.53, 5.2, null], "600 K": [0.052, 0.52, 5.1, null], "900 K": [0.051, 0.51, 5.0, null]}, "conductivity_over_relaxation_time_by_axis_1e18_per_ohm_m_s": {"best conducting": {"300 K": [0.065, 0.65, 6.2, null], "600 K": [0.063, 0.63, 6.0, null], "900 K": [0.061, 0.6, 5.9, null]}, "second": {"300 K": [0.049, 0.49, 4.8, null], "600 K": [0.048, 0.48, 4.7, null], "900 K": [0.047, 0.47, 4.7, null]}, "third": {"300 K": [0.047, 0.46, 4.5, null], "600 K": [0.046, 0.46, 4.5, null], "900 K": [0.045, 0.45, 4.4, null]}}, "fermi_level_above_the_conduction_band_bottom_eV": {"300 K": [-0.06, 0.01, 0.14, null], "600 K": [-0.17, -0.05, 0.13, null], "900 K": [-0.3, -0.12, 0.1, null]}, "conductivity_mass_in_electron_masses": {"300 K": [0.53, 0.53, 0.55, null], "600 K": [0.54, 0.54, 0.55, null], "900 K": [0.55, 0.55, 0.57, null]}, "seebeck_mass_in_electron_masses": {"300 K": [0.52, 0.52, 0.53, null], "600 K": [0.53, 0.53, 0.53, null], "900 K": [0.53, 0.53, 0.53, null]}, "highest_power_factor_over_relaxation_time_1e10_W_per_m_K2_s": {"300 K": 3.0, "600 K": 8.4, "900 K": 15}, "doping_at_that_power_factor_per_cm3": {"300 K": 3e+19, "600 K": 9e+19, "900 K": 2e+20}, "seebeck_coefficient_at_that_power_factor_microvolt_per_K": {"300 K": -132, "600 K": -134, "900 K": -136}, "gap_of_these_bands_eV": 1.92}, "structure": {"cell": {"a": 13.382, "b": 5.287, "c": 5.829, "beta": 106.36}, "sites": [["In", "4c", 0.25, 0.25, 0], ["In", "4e", 0, 0.2457, 0.25], ["F", "8f", 0.1045, 0.405, 0.9522], ["F", "8f", 0.2037, 0.0633, 0.6682]], "relaxed_in": "r²SCAN", "starting_structure": "a calculated one from the Alexandria database"}, "ground_state": {"method": "r²SCAN", "program": "dft", "energy_above_hull_meV_per_atom": 0, "magnetic_order": "none"}, "notes_on_the_results": {"notes": ["The bands are r²SCAN's, corrected by a fit to HSE06's own levels at 42 k-points. Near the edges the fit misses a point that is left out of it by about 1 meV, on average.", "The bands have a gap of 1.92 eV, against a gap of 1.37 eV in r²SCAN with spin–orbit coupling.", "Within 0.3 eV of their bottom, the conduction bands have minima at the zone-boundary point k = (1, 0, 0) (one valley). Here k is in the reciprocal axes of the conventional cell. Valleys with a barrier of under 15 meV between them count as one.", "A null Seebeck coefficient at one doping is where the Fermi level would lie over 0.5 eV beyond the gap, which wasn't calculated."]}, "run_times": {"this_property": ["r²SCAN+SOC single point with band energies, 6 runs (12 atoms, 48 k-points): from 8 s (bands at 5 k-points) to 26 s (bands at 135 k-points) on 16 vCPUs (AMD EPYC), summing to 81 s.", "Gaussian-process model of a hybrid's correction to the bands, 3 runs: 1 to 2 s each on 4 vCPUs (AMD EPYC), summing to 4 s.", "HSE06+SOC single point with band energies, 2 runs (12 atoms, 30 k-points, light settings): 98 s (bands at 12 k-points) and 1.8 min (bands at 18 k-points) on 16 vCPUs (AMD EPYC).", "BoltzTraP2, band interpolation and Boltzmann transport (12 atoms, 3 bands, 231 irreducible k-points): 5 s on 4 vCPUs (AMD EPYC).", "BoltzTraP2, band interpolation and search for valleys (12 atoms, 3 bands, 231 irreducible k-points): 3 s on 4 vCPUs (AMD EPYC).", "Together these used 77 vCPU-minutes."]}}